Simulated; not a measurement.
{"formula": "C14H16N2O2S4", "space_group": "P2_1/c", "property": "band gap", "method": {"name": "HSE06, without phonons or spin–orbit coupling, but for the values that name the coupling", "program": "dft", "known_error": ""}, "notes": ["Coordinates of k are in the reciprocal axes of the conventional cell."], "caution": "The crystal's structure or ground state is in some doubt; see the notes after the results.", "values": {"band_gap_eV": 2.76, "gap_type": "indirect", "valence_top_at": "zone-boundary point k = (0.5, 0, 0)", "conduction_bottom_at": "zone-boundary point k = (0.5, 0.5, 0)", "least_direct_gap_eV": 2.8, "least_direct_gap_at": "zone-boundary point k = (0.5, 0.5, 0)", "band_gap_with_spin_orbit_eV": 2.76}, "structure": {"cell": {"a": 4.996, "b": 8.183, "c": 19.155, "beta": 98.01}, "sites": [["C", "4e", -0.0215, 0.1349, 0.2352], ["C", "4e", 0.0581, 0.116, 0.4141], ["C", "4e", 0.0711, 0.0024, 0.47], ["C", "4e", 0.16, 0.0591, 0.93], ["C", "4e", 0.2348, 0.0588, 0.368], ["C", "4e", 0.3568, 0.584, 0.8977], ["C", "4e", 0.4457, 0.1864, 0.6278], ["H", "4e", 0.0159, 0.1724, 0.1828], ["H", "4e", -0.0965, 0.4904, 0.7325], ["H", "4e", 0.0681, 0.5617, 0.4279], ["H", "4e", 0.1653, 0.7167, 0.245], ["H", "4e", 0.258, 0.0863, 0.9831], ["H", "4e", 0.2966, 0.7128, 0.9912], ["H", "4e", 0.302, 0.0678, 0.8919], ["H", "4e", 0.3882, 0.147, 0.6789], ["O", "4e", 0.3459, 0.1923, 0.0966], ["N", "4e", 0.2538, 0.6145, 0.9589], ["S", "4e", 0.1204, 0.6991, 0.5943], ["S", "4e", 0.3055, 0.1465, 0.2895]], "relaxed_in": "r²SCAN+rVV10", "starting_structure": "a measured one from the Crystallography Open Database"}, "ground_state": {"method": "r²SCAN+rVV10", "program": "dft", "energy_above_hull_meV_per_atom": 204, "band_gap_eV": 2.06, "magnetic_order": "none"}, "notes_on_the_results": {"notes": ["Spin–orbit coupling doesn't change the gap in r²SCAN on this structure, and so is taken not to change HSE06's.", "The remaining notes are on the crystal's structure and ground state.", "The crystal's relaxation moved far from the starting structure.", "Its volume ends 7% smaller than in the measured structure from which it began. The calculation leaves out thermal and zero-point expansion."]}, "run_times": {"this_property": ["HSE06 single point with band energies (76 atoms, 18 k-points, bands at 7 k-points): 50 s on 32 vCPUs (Intel Xeon).", "r²SCAN single point, 2 runs (76 atoms): 13 s (12 k-points) and 23 s (56 k-points) on 16 vCPUs.", "r²SCAN single point with band energies, 3 runs (76 atoms, 12 k-points): from 12 s (bands at 38 k-points) to 24 s (bands at 44 k-points) on 16 vCPUs, summing to 56 s.", "r²SCAN+SOC single point with band energies (76 atoms, 12 k-points, with a search for the band edges over many further k-points): 28 s on 16 vCPUs (Intel Xeon).", "Together these used 59 vCPU-minutes.", "Of these, the runs added for a study of the band edges with spin–orbit coupling (methods run: r²SCAN, r²SCAN+SOC) used 32 vCPU-minutes.", "A calculation may also rest on runs that weren't added for it."]}}